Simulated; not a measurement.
{"formula": "K3SiTe3", "space_group": "C2/m", "property": "Seebeck coefficient against doping and temperature", "of": {"carriers": "electrons"}, "method": {"name": "Boltzmann equation at a constant relaxation time, on HSE06's bands with spin–orbit coupling, as our own script fitted them to its levels and r²SCAN's", "program": "The DFT code and BoltzTraP2 26.3.1", "known_error": "In our only tests with gaps over 1 eV in r²SCAN, on three oxides and TiCoSb, whose gaps reach 2.2 eV, it fell short of all 14 measured coefficients, typically by a third."}, "notes": ["BoltzTraP2 interpolated the bands from 232 k-points that symmetry leaves distinct, and misses further points near the edges by about 1 meV.", "Each mass is that of one parabolic band with as many electrons and the same conductivity or Seebeck coefficient.", "The values without an axis are for grains of all orientations side by side. In so low a symmetry the axes are the conductivity's principal ones, which are found anew at each doping and temperature.", "While one sign of carrier conducts, the coefficient depends on how the relaxation time changes with energy, and not on its length. The second set of values has scattering in proportion to the density of states, which in doped crystals missed measurements by more, nearly always falling short, and sometimes had the wrong sign.", "The highest power factor is sought among the dopings of 10¹⁷ to 10²¹ per cm³ that give the coefficient the carriers' own sign, and leave the Fermi level within 0.5 eV of the gap.", "Doping only moves the Fermi level in the static crystal's bands, which is crude at 10²¹ per cm³. Phonon drag and polarons are left out, and whether the crystal can be so doped or so heated isn't calculated.", "The remaining notes are on the crystal's structure and ground state.", "The gap in r²SCAN+rVV10 is typically 20 to 30% too narrow, by our tests."], "structure": {"cell": {"a": 9.602, "b": 13.567, "c": 8.82, "beta": 116.99}, "sites": [["K", "4e", 0.25, 0.25, 0], ["K", "4h", 0, 0.1579, 0.5], ["K", "4i", 0.2923, 0, 0.3249], ["Si", "4i", 0.3921, 0, 0.8605], ["Te", "4i", 0.1361, 0, 0.8783], ["Te", "8j", 0.0977, 0.3483, 0.2983]], "relaxed_in": "r²SCAN+rVV10", "starting_structure": "a measured one from the Crystallography Open Database"}, "values": {"net_doping_per_cm3": [1e+18, 1e+19, 1e+20, 1e+21], "seebeck_coefficient_microvolt_per_K": {"300 K": [-483, -288, -120, -28], "600 K": [-581, -384, -198, -55], "900 K": [-636, -438, -245, -76]}, "seebeck_coefficient_with_scattering_by_density_of_states_microvolt_per_K": {"300 K": [-422, -230, -68, 4], "600 K": [-513, -316, -130, -9], "900 K": [-568, -371, -179, -32]}, "seebeck_coefficient_by_axis_microvolt_per_K": {"best conducting": {"300 K": [-484, -289, -123, -33], "600 K": [-586, -389, -204, -61], "900 K": [-643, -445, -252, -82]}, "second": {"300 K": [-478, -283, -112, -30], "600 K": [-587, -390, -202, -54], "900 K": [-641, -443, -249, -75]}, "third": {"300 K": [-486, -292, -122, -12], "600 K": [-566, -369, -180, -36], "900 K": [-617, -419, -226, -61]}}, "conductivity_over_relaxation_time_1e18_per_ohm_m_s": {"300 K": [0.047, 0.47, 4.3, 24], "600 K": [0.039, 0.39, 3.6, 22], "900 K": [0.031, 0.31, 2.9, 19]}, "conductivity_over_relaxation_time_by_axis_1e18_per_ohm_m_s": {"best conducting": {"300 K": [0.068, 0.67, 6.2, 41], "600 K": [0.057, 0.57, 5.4, 36], "900 K": [0.047, 0.47, 4.5, 32]}, "second": {"300 K": [0.039, 0.38, 3.4, 18], "600 K": [0.03, 0.29, 2.8, 17], "900 K": [0.024, 0.24, 2.3, 15]}, "third": {"300 K": [0.035, 0.34, 3.2, 13], "600 K": [0.03, 0.29, 2.6, 12], "900 K": [0.022, 0.22, 2.0, 11]}}, "fermi_level_above_the_conduction_band_bottom_eV": {"300 K": [-0.08, -0.02, 0.07, 0.27], "600 K": [-0.22, -0.1, 0.03, 0.25], "900 K": [-0.4, -0.22, -0.03, 0.23]}, "conductivity_mass_in_electron_masses": {"300 K": [0.6, 0.61, 0.66, 1.2], "600 K": [0.73, 0.73, 0.79, 1.3], "900 K": [0.91, 0.91, 0.96, 1.5]}, "seebeck_mass_in_electron_masses": {"300 K": [0.92, 0.93, 0.97, 0.95], "600 K": [0.99, 0.99, 1.0, 0.92], "900 K": [1.0, 1.0, 1.0, 0.88]}, "highest_power_factor_over_relaxation_time_1e10_W_per_m_K2_s": {"300 K": 6.1, "600 K": 15, "900 K": 20}, "doping_at_that_power_factor_per_cm3": {"300 K": 8e+19, "600 K": 2e+20, "900 K": 3e+20}, "seebeck_coefficient_at_that_power_factor_microvolt_per_K": {"300 K": -136, "600 K": -154, "900 K": -174}, "gap_of_these_bands_eV": 2.54}, "ground_state": {"method": "r²SCAN+rVV10", "program": "dft", "energy_above_hull_meV_per_atom": 0, "magnetic_order": "none"}, "notes_on_the_results": {"notes": ["The bands are r²SCAN's, corrected by a fit to HSE06's own levels at 35 k-points. Near the edges the fit misses a point that is left out of it by about 2 meV, on average.", "The bands have a gap of 2.54 eV, against a gap of 2.14 eV in r²SCAN with spin–orbit coupling.", "Within 0.3 eV of their bottom, the conduction bands have minima at a point near k = (0.35, 0.02, 0.33) (2 valleys). Here k is in the reciprocal axes of the conventional cell. Valleys with a barrier of under 15 meV between them count as one."]}, "run_times": {"this_property": ["r²SCAN single point (14 atoms, 3×3×3 k-mesh): 11 s on 4 vCPUs (AMD EPYC).", "r²SCAN single point (14 atoms, 84 k-points): 10 s on 16 vCPUs (AMD EPYC).", "r²SCAN single point with band energies, 3 runs (14 atoms, 3×3×3 k-mesh): from 10 s (bands at 27 k-points) to 11 s (bands at 77 k-points) on 16 vCPUs (AMD EPYC), summing to 31 s.", "r²SCAN+SOC single point with band energies, 6 runs (14 atoms, 3×3×3 k-mesh): from 14 s (bands at 11 k-points) to 95 s (bands at 85 k-points) on 16 vCPUs, summing to 5.1 min.", "Gaussian-process model of a hybrid's correction to the bands, 3 runs: 2 s each on 4 vCPUs (Intel Xeon), summing to 6 s.", "HSE06+SOC single point with band energies, 3 runs (14 atoms, 8 k-points, light settings): from 96 s to 1.7 min (both of those: bands at 9 k-points) on 32 vCPUs, summing to 5.0 min.", "BoltzTraP2, band interpolation and Boltzmann transport (14 atoms, 11 bands, 232 irreducible k-points): 4 s on 4 vCPUs (Intel Xeon).", "BoltzTraP2, band interpolation and search for valleys (14 atoms, 11 bands, 232 irreducible k-points): 2 s on 4 vCPUs (Intel Xeon).", "Together these used 4.2 vCPU-hours."]}}